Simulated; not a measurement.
{"formula": "Ca2RhIr2", "space_group": "Immm", "property": "magnetic ground state among collinear orders", "method": {"name": "r²SCAN", "program": "dft", "known_error": "On metals with no moment on V to Ni or in an f shell in our tests, it told rightly whether a magnet has a net moment or is an antiferromagnet in 4 of 7, gave moments to 7 of 18 that have no magnetic order, and made weak magnets' moments several times too large. Its competing phases and elements may have used any of our builds. Put on one zero, their energies agreed within 0.13 meV per atom in nine of ten, but about one magnetic run in fifty ended in another state."}, "notes": ["The moments are spins alone, and a site's is that within a sphere whose radius is about 0.4 of its atom's shortest bond.", "The values with spin–orbit coupling rest on a further run, with no atom moved and the spins started along c. All the others leave it out.", "The magnetic orders were compared without spin–orbit coupling, which is strong on Rh, and can change which is lowest.", "r²SCAN can give a metal moments that are too large, or that the real one lacks, and can choose the wrong order."], "caution": "Some of these results are doubtful; see the notes after them.", "structure": {"cell": {"a": 4.613, "b": 4.925, "c": 9.056}, "sites": [["Ca", "4i", 0, 0, 0.3067], ["Rh", "2b", 0, 0.5, 0.5], ["Ir", "4g", 0, 0.2551, 0]], "relaxed_in": "r²SCAN", "starting_structure": "a calculated one from the Alexandria database"}, "values": {"magnetic_order": "antiferromagnetic", "kind_of_order_is_decided_in_this_method": false, "net_moment_μB_per_formula_unit": 0.0, "site_moments_μB": {"Rh": [0.42, -0.42], "Ir": [0.06, -0.06]}, "with_spin_orbit": {"sizes_of_spin_moments_μB": {"Rh": 0.41}}, "without_it_on_the_same_k_points": {"sizes_of_spin_moments_μB": {"Rh": 0.43}}, "list_of_orders": [{"order": "the ground state's order (spins opposed in none of the Rh–Rh pairs at 4.61 Å and all at 4.93 Å)", "energy_meV_per_magnetic_atom": -5.3}, {"order": "parallel spins", "energy_meV_per_magnetic_atom": 0}, {"order": "spins opposed in none of the Rh–Rh pairs at 4.61 Å, all of the Ir–Rh pairs at 4.69 Å and none of the Rh–Rh pairs at 4.93 Å", "energy_meV_per_magnetic_atom": 1.7}]}, "ground_state": {"method": "r²SCAN", "program": "dft", "energy_above_hull_meV_per_atom": 45}, "notes_on_the_results": {"notes": ["By their coarse meshes of k-points, the list's energies can be several meV off.", "The magnetic order is undecided, since the lowest states are too close to rank with confidence. One of them has a net moment of 0.7 μB per formula unit, and the values are for another. Spins are parallel out to 4.61 Å, and opposed in all of the Rh–Rh pairs at 4.93 Å and in half at 5.65 Å. The spins form alternating (011) layers, 4.3 Å apart.", "This is the lowest state found from 13 collinear starts. The list's distances and energies, per Rh, are from rougher runs with fewer k-points, on the structure relaxed from parallel spins. With the full k-points, and relaxed only where that promised a gain, this state lies 2.6 meV per Rh below parallel spins. Relaxing this order promised next to no gain, so its structure is the one to which the parallel start relaxed. The list leaves out further states, from +32 up."]}}